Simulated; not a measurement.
{"formula": "SnRuSe", "space_group": "P2_1/c", "property": "electric field gradients and quadrupole couplings", "method": {"name": "r²SCAN", "program": "dft", "known_error": "In our tests on 74 crystals, 83 quadrupole couplings of various elements lay typically 10% from the measured ones, and within 25% four times in five, though small ones can be far off."}, "notes": ["The gradients are for atoms at rest. Vzz is the tensor's principal value of largest size. A coupling is the size of eQVzz/h, for the isotope's tabulated quadrupole moment Q (Stone, IAEA, INDC(NDS)-0833, 2021).", "Spin–orbit coupling is left out, which can move the gradients at and beside Sn. In our tests it moved some heavy elements' by next to nothing, and Bi's in Bi₂Se₃ by over half."], "caution": "Some of these results are doubtful; see the notes after them.", "values": {"sites": {"Sn": {"Vzz_1e21_V_per_m2": 28.1, "asymmetry": 0.36}, "Ru": {"Vzz_1e21_V_per_m2": 4.06, "asymmetry": 0.49, "Vzz_axis": "at 35° to its shortest bond (to Se)", "isotope": "101Ru", "quadrupole_coupling_size_MHz": 45.2, "highest_NQR_line_MHz": 13.0}, "Se": {"Vzz_1e21_V_per_m2": 4.02, "asymmetry": 0.94}}}, "structure": {"cell": {"a": 6.462, "b": 6.33, "c": 6.465, "beta": 112.68}, "sites": [["Sn", "4e", 0.1309, 0.1391, 0.3768], ["Ru", "4e", 0.3006, 0.5077, 0.3126], ["Se", "4e", 0.3476, 0.6352, 0.6793]], "relaxed_in": "r²SCAN", "starting_structure": "a calculated one from the Alexandria database"}, "ground_state": {"method": "r²SCAN", "program": "dft", "energy_above_hull_meV_per_atom": 88, "magnetic_order": "none"}, "notes_on_the_results": {"notes": ["By Löwdin's projections, Ru's d orbitals hold 7.47 electrons, and dxy + dx²−y² − (dxz + dyz)/2 − dz² is +0.11, with z along the axis of Vzz. These counts move charge from anions to cations, so they compare only between sites with like neighbours, and to about 0.03 electron. A positive imbalance makes Vzz more positive, but uneven p orbitals, which aren't counted, often outweigh it.", "At Sn and Se, a coarser mesh of k-points may change the gradient by up to a quarter, or by 0.04 × 10²¹ V/m² where it is small.", "Where the asymmetry is near 1, Vzz's sign and axis say little."]}, "run_times": {"this_property": ["r²SCAN single point with electric field gradients, 2 runs (12 atoms): 16 s (360 k-points) and 27 s (720 k-points) on 16 vCPUs (AMD EPYC).", "r²SCAN single point (12 atoms, 360 k-points): 23 s on 16 vCPUs (AMD EPYC).", "Together these used 18 vCPU-minutes."]}}